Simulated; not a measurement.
{"formula": "Zn3MnSe4", "space_group": "I-42m", "property": "band gap and magnetic moments under pressure", "method": {"name": "r²SCAN, from cells of slightly less and more volume with the shape and atoms relaxed, at 0 K", "program": "dft", "known_error": "In our tests of r²SCAN on nine mostly stiff crystals without moments, the gap's dE/d ln V was on average 1.0 eV from the measured one and its dE/dP 7 meV per GPa, though a soft crystal's error per GPa can be many times that, and those tests say nothing of a magnet's slopes."}, "notes": ["The remaining notes are on the crystal's structure and ground state.", "r²SCAN can choose the wrong magnetic order, or give one to a crystal that really has none."], "caution": "The crystal's structure or ground state is in some doubt; see the notes after the results.", "structure": {"cell": {"a": 5.72, "c": 11.429}, "sites": [["Zn", "2a", 0, 0, 0], ["Zn", "4d", 0, 0.5, 0.25], ["Mn", "2b", 0, 0, 0.5], ["Se", "8i", 0.2444, 0.2444, 0.1273]], "relaxed_in": "r²SCAN", "starting_structure": "a guess, made by putting other elements into another crystal's structure, and relaxing or resizing it with learned potentials"}, "values": {"gap_slope_with_pressure_meV_per_GPa": 54.8, "gap_slope_with_log_volume_eV": -3.39, "least_direct_gap_slope_with_log_volume_eV": -3.39, "log_moment_slope_with_log_volume": 0.06, "hydrostatic_bulk_modulus_GPa": 61.8}, "ground_state": {"method": "r²SCAN", "program": "dft", "energy_above_hull_meV_per_atom": 12, "band_gap_eV": 1.86, "magnetic_order": "antiferromagnetic"}, "notes_on_the_results": {"notes": ["With 2% less and more volume (steps of 0.02 in ln V), and the shape and atoms relaxed, in the same magnetic order, the pressure changes by +1.29 and −1.18 GPa, which is a bulk modulus of 61.8 GPa. Each 1% of volume changes a by 0.33% and c by 0.33%.", "The r²SCAN gap changes by +68 meV when squeezed and by −68 meV when stretched, so dE/d ln V is −3.39 eV and dE/dP is 54.8 meV per GPa.", "The gap stays direct, so the least direct gap has nearly the same slope.", "The integral of the spin density's size, which is 0.62 μB per atom, changes by −0.13% when squeezed and by +0.12% when stretched, so d ln m/d ln V is 0.06.", "The remaining notes are on the crystal's structure and ground state.", "Without a U, the gap in r²SCAN of a compound with moments on an open d shell can be several times too narrow."]}, "run_times": {"this_property": ["r²SCAN relaxation in a fixed cell, 7 runs (16 atoms, 120 k-points, spin-polarised): from 30 s (1 step) to 77 s (4 steps) on 16 vCPUs (AMD EPYC), summing to 6.5 min.", "r²SCAN single point with band energies, 3 runs (16 atoms, 120 k-points, spin-polarised): from 38 s to 78 s (both of those: bands at 40 k-points) on 16 vCPUs (AMD EPYC), summing to 2.7 min.", "Together these used 2.5 vCPU-hours."]}}